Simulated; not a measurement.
{"formula": "FeCo2B", "space_group": "Pnma", "property": "Bader charges", "method": {"name": "r²SCAN, with Bader's analysis of the density", "program": "our DFT code", "known_error": "In our tests on over 100 crystals, our DFT code's and VASP's mean charges of an element differed by 0.01 e in the median, and by about 0.3 e at most, in perchlorates, where our DFT code's match a calculation with all the electrons."}, "notes": ["A Bader charge is not an oxidation state: in a salt it's usually smaller, and in an alloy it also counts how the atoms share the space.", "Our own script averages the atoms' charges, and gives any maximum of the density on a bond between two like atoms of a non-metal or metalloid to those atoms.", "Electrons between the atoms, as in an electride, count as an atom's unless the density has a maximum there.", "The remaining notes are on the crystal's structure and ground state.", "r²SCAN puts the magnetic metals Cr, Fe and Co too low in energy beside many of their compounds, so one that has been made can seem unstable, most of all where that element is among its competing phases.", "r²SCAN can give a metal moments that are too large, or that the real one lacks, and can choose the wrong order."], "structure": {"cell": {"a": 5.255, "b": 6.524, "c": 4.44}, "sites": [["Fe", "4c", 0.0196, 0.25, 0.1228], ["Co", "8d", 0.1786, 0.0523, 0.656], ["B", "4c", 0.3886, 0.25, 0.9202]], "relaxed_in": "r²SCAN", "starting_structure": "a calculated one from the Materials Project"}, "values": {"mean_charges_e": {"Fe": 0.54, "Co": 0.04, "B": -0.62}, "mean_basin_volumes_Å3": {"Fe": 9.8, "Co": 10.2, "B": 7.9}}, "ground_state": {"method": "r²SCAN", "program": "our DFT code", "energy_above_hull_meV_per_atom": 74, "magnetic_order": "ferromagnetic"}, "run_times": {"this_property": ["Our DFT code, r²SCAN single point with Bader charges (16 atoms, 560 k-points, spin-polarised): 99 s on 16 vCPUs (Intel Xeon)."]}}